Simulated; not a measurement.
{"material": "amorphous SiO₂/largely crystalline HfO₂ with an oxide layer of 50% Al and 50% Po", "family": "dipole layers between amorphous silica and largely crystalline hafnia", "design": {"dopant": "Al", "codopant": "Po", "share": 50}, "added_cations_1e14_per_cm2": {"Al": 3.63, "Po": 3.63}, "method": "Learned potentials made this structure. NEP89 quenched the two films, and PET-MAD relaxed them, and then, with every mass set to 25 u, melted the middle of the stack at 5000 K, held it at 3200 K for 4.5 ps, cooled it to 1400 K in 9 ps and then to 100 K, and relaxed it. r²SCAN at 500 eV (PAW, Γ point, dipole correction) then relaxed it for up to 12 steps, towards 0.12 eV/Å. Atoms tagged 0 stayed where the potentials put them, and those tagged 2 moved as one body. The undoped stacks' and crystalline oxides' values were calculated beforehand in the DFT code, with the same PAW files. A threshold shift is the vacuum step of a blank, which is the same stack with a layer of HfO₂, less this stack's.", "check_against_measurements": "This method missed its check: for six elements, differences between mean shifts were 0.32 V off, where 0.25 was allowed and predicting no change gives 0.44. That supports a large change's direction, and not its size. The other quantities are unchecked. Measured with Al alone, in other stacks: +40 mV for each 10¹⁴/cm² (Suarez-Segovia et al., IEEE Electron Device Letters), and +0.12 V for 0.56 nm of its oxide (Zheng et al., IEEE Transactions on Electron Devices, 2022). No measured shift was compared for Po.", "limits": "There is no silicon channel, gate metal or fixed charge, and the layer was put at the interface by hand. The potentials have no explicit long-range electrostatics. PET-MAD's energies favour large dipoles more than r²SCAN's do, so it probably exaggerates differences between layers. The slab's free faces can set its gap. The melt's height is fixed by an assumed volume for each oxide, which the added thickness mostly repeats.", "note": "This is one small glass. Its step scatters from glass to glass by 0.6 to 1.2 V, depending on the layer, so only the mean of many is a prediction. A state's shares are as the DFT code divides it among the atoms, and another division would give other shares.", "zero_of_the_shifts": "The blank only adds HfO₂ to HfO₂, which should shift nothing, yet its vacuum step lies 0.26 ± 0.05 V from that of the stack with no layer, for an unknown cause. So the zero of these shifts is unsure by about that much, and those from the blank were mostly more negative than the measured ones.", "threshold_shift_of_all_cells_V": {"mean": -0.625, "standard_error": 0.078, "cells": 123, "mean_from_the_stack_with_no_layer": -0.358}, "r2SCAN": {"vacuum_step_hafnia_less_silica_eV": -1.582, "slab_gap_eV": 3.689, "highest_filled_state_shares": {"O": 0.94, "Si": 0.01, "Hf": 0.03, "Al": 0.01, "Po": 0.01}, "lowest_empty_state_shares": {"O": 0.48, "Si": 0.02, "Hf": 0.05, "Al": 0.0, "Po": 0.45}, "threshold_shift_V": 0.012, "largest_force_left_eV_per_angstrom": 0.076, "dopants": {"Al": {"effective_coordination_number": 4.03, "oxygen_bond_angstrom": 1.779, "share_of_its_oxygens_on_Si": 0.33, "share_of_its_oxygens_on_Hf": 0.6}, "Po": {"effective_coordination_number": 4.11, "oxygen_bond_angstrom": 2.123, "share_of_its_oxygens_on_Si": 0.6, "share_of_its_oxygens_on_Hf": 0.4}}, "Si_O_Si_bridges": 39, "oxygens_on_one_Si": 18, "O_O_bonds": 0}, "structure_from_the_learned_potentials": {"cell_angstrom": [10.5, 10.5, 29.0], "elements": "O Si Si O O Si Si O O Si O O O O O O Si Si O O O O O Si O O O O O Si O O Si Si Si O O O O O Si O Si O O Si O Si O O O O O O Si Si Si O Si O Si O O O O O Si Si Si O O O O O O O Hf O O Hf Hf O Hf O Hf O O Hf O O O Hf O O Hf O Hf O O Hf O O O O Hf O O O Hf Hf O O O Hf O Hf O Hf O O O Hf O Hf O Hf O O O Hf O O Hf O O Hf O Hf O O O Hf O O O Al O Po O O O O O O O O Po O Al Al O Po Po O O Al", "tags": "0111011010010010000011001111000001011000110100110100011000110100110110001221211212112121121222211112112222122112222121112112211212111221221121221111111111111111111111", "positions_angstrom": [[3.617, 1.126, 7.403], [8.046, 8.895, 12.508], [6.444, 2.706, 11.796], [7.345, 0.598, 9.774], [2.63, 7.328, 5.577], [7.641, 6.265, 11.451], [4.587, 2.95, 14.18], [6.095, 4.151, 5.814], [8.554, 7.625, 11.583], [1.507, 3.139, 6.199], [9.418, 0.23, 6.03], [3.236, 6.216, 13.186], [2.141, 4.634, 5.96], [0.182, 6.115, 6.022], [4.212, 4.355, 15.019], [10.441, 2.784, 5.867], [6.279, 2.517, 6.004], [1.749, 6.162, 6.353], [7.219, 9.412, 6.882], [8.988, 1.961, 7.953], [6.87, 4.003, 15.486], [5.997, 1.18, 11.962], [2.459, 2.173, 5.303], [8.832, 9.543, 6.983], [7.948, 2.934, 12.305], [4.481, 7.993, 11.225], [8.68, 5.228, 10.766], [2.832, 9.898, 12.294], [9.32, 8.074, 6.587], [2.61, 7.685, 8.672], [4.846, 8.746, 6.344], [6.202, 2.205, 7.603], [6.778, 5.261, 6.804], [10.431, 9.122, 16.291], [9.443, 6.507, 6.958], [2.514, 1.832, 9.925], [0.691, 6.145, 10.856], [1.699, 2.822, 7.794], [9.465, 6.393, 8.59], [7.808, 2.2, 5.552], [3.523, 9.28, 10.977], [6.333, 6.348, 10.486], [3.26, 8.761, 6.12], [2.344, 8.624, 10.011], [5.09, 1.649, 5.287], [9.194, 1.832, 6.329], [3.444, 2.156, 13.373], [6.185, 0.051, 10.828], [9.324, 9.931, 8.482], [6.078, 3.117, 10.264], [3.969, 6.852, 8.986], [2.619, 8.9, 7.598], [6.53, 4.688, 8.304], [1.135, 4.276, 13.244], [3.529, 5.892, 14.763], [3.077, 2.262, 8.43], [6.088, 8.315, 7.25], [6.265, 6.781, 6.759], [10.007, 5.505, 9.896], [0.752, 1.272, 13.025], [3.602, 1.123, 5.772], [5.61, 3.45, 13.024], [8.343, 5.433, 6.46], [1.749, 6.509, 7.96], [8.993, 10.2, 12.62], [0.312, 10.444, 15.357], [5.746, 3.326, 8.681], [8.848, 0.84, 9.154], [5.218, 7.345, 9.936], [5.972, 8.356, 8.882], [3.092, 10.142, 5.27], [4.138, 3.494, 8.53], [8.939, 9.516, 16.774], [0.159, 7.944, 21.707], [0.208, 9.696, 23.662], [9.347, 10.019, 19.515], [1.574, 9.694, 22.187], [8.71, 7.687, 18.984], [5.098, 2.151, 15.546], [6.822, 2.687, 22.205], [0.058, 8.047, 19.551], [5.411, 0.942, 21.717], [7.946, 4.203, 13.925], [6.517, 6.18, 20.02], [9.414, 4.438, 23.297], [7.867, 8.304, 13.981], [8.266, 9.691, 23.727], [0.136, 4.346, 19.488], [7.172, 5.707, 12.868], [7.934, 4.437, 21.918], [1.591, 2.677, 19.991], [6.822, 6.188, 22.205], [3.009, 9.692, 23.721], [8.268, 6.191, 23.727], [1.573, 2.693, 22.184], [6.611, 9.699, 20.078], [4.954, 7.805, 19.608], [3.697, 8.28, 17.842], [4.171, 3.606, 17.859], [6.826, 9.689, 22.2], [1.377, 9.613, 20.082], [1.981, 2.514, 15.77], [5.452, 2.687, 23.677], [5.407, 4.437, 21.719], [1.572, 6.194, 22.186], [2.688, 7.944, 21.903], [1.237, 0.883, 18.023], [7.937, 7.939, 21.913], [9.412, 7.94, 23.297], [7.682, 6.166, 18.034], [9.514, 5.638, 14.143], [5.408, 7.933, 21.718], [8.267, 2.687, 23.73], [9.414, 0.941, 23.296], [5.453, 6.186, 23.678], [7.787, 9.469, 18.362], [0.157, 4.442, 21.705], [5.386, 0.81, 19.537], [6.51, 0.546, 17.782], [7.542, 0.822, 15.037], [0.21, 2.693, 23.662], [2.422, 2.581, 17.806], [3.78, 1.012, 18.3], [4.156, 4.441, 23.299], [5.452, 9.69, 23.668], [5.17, 4.573, 19.551], [9.504, 2.839, 14.527], [2.691, 0.942, 21.901], [9.454, 2.666, 19.586], [4.156, 7.94, 23.299], [1.184, 4.118, 17.795], [0.907, 6.28, 19.987], [2.629, 9.833, 18.492], [2.687, 4.446, 21.903], [0.208, 6.191, 23.663], [0.035, 1.112, 19.643], [0.162, 0.947, 21.705], [4.157, 0.94, 23.297], [10.397, 7.884, 15.278], [9.196, 5.078, 18.456], [7.939, 0.94, 21.91], [9.278, 0.828, 14.228], [3.01, 2.692, 23.714], [3.01, 6.194, 23.718], [3.939, 6.129, 19.702], [6.086, 0.631, 15.966], [1.989, 5.802, 15.328], [0.803, 2.598, 10.884], [6.71, 9.282, 11.651], [4.639, 10.316, 10.286], [7.963, 6.626, 16.224], [5.062, 9.753, 15.788], [6.011, 2.672, 20.011], [6.18, 4.852, 17.83], [6.219, 7.99, 17.9], [0.064, 4.003, 9.526], [2.311, 0.545, 13.988], [0.838, 8.737, 17.649], [5.444, 3.888, 16.513], [8.835, 7.172, 14.868], [4.051, 9.642, 19.964], [1.098, 6.295, 12.956], [0.608, 4.08, 15.393], [9.923, 1.251, 10.31], [4.517, 6.841, 15.563], [4.927, 8.214, 16.539]]}, "structure_after_r2SCAN": {"cell_angstrom": [10.5, 10.5, 29.0], "elements": "O Si Si O O Si Si O O Si O O O O O O Si Si O O O O O Si O O O O O Si O O Si Si Si O O O O O Si O Si O O Si O Si O O O O O O Si Si Si O Si O Si O O O O O Si Si Si O O O O O O O Hf O O Hf Hf O Hf O Hf O O Hf O O O Hf O O Hf O Hf O O Hf O O O O Hf O O O Hf Hf O O O Hf O Hf O Hf O O O Hf O Hf O Hf O O O Hf O O Hf O O Hf O Hf O O O Hf O O O Al O Po O O O O O O O O Po O Al Al O Po Po O O Al", "tags": "0111011010010010000011001111000001011000110100110100011000110100110110001221211212112121121222211112112222122112222121112112211212111221221121221111111111111111111111", "positions_angstrom": [[3.617, 1.126, 7.403], [7.951, 8.847, 12.285], [6.463, 2.564, 11.738], [7.301, 0.623, 9.674], [2.63, 7.328, 5.577], [7.6, 6.17, 11.367], [4.378, 3.02, 13.862], [6.095, 4.151, 5.814], [8.545, 7.512, 11.509], [1.507, 3.139, 6.199], [9.418, 0.23, 6.03], [3.042, 6.194, 12.755], [2.141, 4.634, 5.96], [0.182, 6.115, 6.022], [4.051, 4.46, 14.658], [10.441, 2.784, 5.867], [6.279, 2.517, 6.004], [1.749, 6.162, 6.353], [7.219, 9.412, 6.882], [8.988, 1.961, 7.953], [6.674, 3.848, 15.446], [5.945, 1.061, 11.861], [2.459, 2.173, 5.303], [8.832, 9.543, 6.983], [7.95, 2.686, 12.402], [4.437, 8.038, 11.214], [8.651, 5.119, 10.72], [2.745, 9.958, 12.234], [9.32, 8.074, 6.587], [2.61, 7.685, 8.672], [4.846, 8.746, 6.344], [6.202, 2.205, 7.603], [6.778, 5.261, 6.804], [10.118, 9.206, 15.871], [9.443, 6.507, 6.958], [2.518, 1.798, 9.899], [0.668, 6.123, 10.681], [1.699, 2.822, 7.794], [9.465, 6.393, 8.59], [7.808, 2.2, 5.552], [3.454, 9.31, 10.937], [6.284, 6.323, 10.44], [3.26, 8.761, 6.12], [2.283, 8.597, 10.008], [5.09, 1.649, 5.287], [9.194, 1.832, 6.329], [3.231, 2.287, 13.021], [6.12, 0.002, 10.642], [9.324, 9.931, 8.482], [6.162, 3.08, 10.237], [3.969, 6.852, 8.986], [2.619, 8.9, 7.598], [6.53, 4.688, 8.304], [0.936, 4.346, 12.935], [3.383, 6.0, 14.35], [3.077, 2.262, 8.43], [6.088, 8.315, 7.25], [6.265, 6.781, 6.759], [9.961, 5.433, 9.809], [0.586, 1.417, 12.782], [3.602, 1.123, 5.772], [5.587, 3.4, 12.858], [8.343, 5.433, 6.46], [1.749, 6.509, 7.96], [8.906, 10.132, 12.366], [0.039, 10.52, 14.959], [5.746, 3.326, 8.681], [8.84, 0.842, 9.137], [5.195, 7.372, 9.943], [5.972, 8.356, 8.882], [3.092, 10.142, 5.27], [4.138, 3.494, 8.53], [8.615, 9.55, 16.347], [-0.245, 8.044, 21.259], [-0.196, 9.796, 23.214], [8.98, 10.093, 19.096], [1.17, 9.794, 21.739], [8.362, 7.756, 18.527], [4.775, 2.201, 15.231], [6.418, 2.787, 21.758], [-0.307, 8.134, 19.121], [5.007, 1.042, 21.269], [7.774, 4.175, 13.936], [6.148, 6.29, 19.592], [9.01, 4.538, 22.85], [7.593, 8.319, 13.739], [7.862, 9.792, 23.279], [-0.238, 4.432, 19.055], [7.074, 5.621, 12.769], [7.53, 4.537, 21.471], [1.235, 2.759, 19.544], [6.418, 6.288, 21.757], [2.605, 9.792, 23.274], [7.864, 6.291, 23.279], [1.169, 2.793, 21.736], [6.231, 9.778, 19.623], [4.624, 7.912, 19.161], [3.408, 8.398, 17.348], [3.842, 3.623, 17.537], [6.422, 9.789, 21.753], [1.006, 9.707, 19.642], [1.784, 2.555, 15.422], [5.048, 2.787, 23.23], [5.003, 4.537, 21.271], [1.168, 6.294, 21.739], [2.284, 8.044, 21.455], [0.893, 0.948, 17.595], [7.533, 8.039, 21.466], [9.008, 8.04, 22.849], [7.314, 6.234, 17.622], [9.37, 5.607, 13.988], [5.004, 8.033, 21.27], [7.863, 2.787, 23.283], [9.01, 1.041, 22.848], [5.049, 6.286, 23.23], [7.451, 9.556, 17.927], [-0.247, 4.543, 21.258], [5.046, 0.913, 19.096], [6.218, 0.659, 17.364], [7.312, 0.913, 14.651], [-0.194, 2.793, 23.215], [2.081, 2.621, 17.471], [3.447, 1.061, 17.854], [3.751, 4.541, 22.851], [5.048, 9.79, 23.22], [4.759, 4.703, 19.152], [9.359, 2.929, 14.57], [2.287, 1.042, 21.453], [9.109, 2.742, 19.134], [3.752, 8.04, 22.851], [0.878, 4.216, 17.386], [0.526, 6.365, 19.544], [2.291, 9.89, 18.065], [2.283, 4.546, 21.455], [-0.196, 6.291, 23.216], [-0.334, 1.177, 19.204], [-0.242, 1.047, 21.257], [3.753, 1.04, 22.85], [10.132, 7.931, 14.902], [8.818, 5.115, 18.011], [7.535, 1.04, 21.463], [9.019, 1.02, 13.793], [2.606, 2.793, 23.266], [2.606, 6.294, 23.271], [3.559, 6.27, 19.298], [5.843, 0.738, 15.569], [1.872, 5.969, 14.964], [0.81, 2.635, 10.774], [6.684, 9.182, 11.339], [4.553, 10.312, 10.162], [7.623, 6.519, 15.78], [4.797, 9.889, 15.329], [5.663, 2.777, 19.566], [5.639, 5.148, 17.394], [5.926, 8.101, 17.44], [0.018, 3.973, 9.394], [2.117, 0.722, 13.816], [0.512, 8.813, 17.234], [5.11, 3.919, 16.228], [8.591, 7.159, 14.548], [3.684, 9.716, 19.532], [0.956, 6.364, 12.695], [0.449, 4.224, 15.093], [9.881, 1.294, 10.298], [4.376, 7.002, 15.048], [4.676, 8.352, 16.082]]}, "run_times": ["melt and quench of 2 cells with the learned potential PET-MAD, 64 runs (166 atoms): 2,505 to 5,119 s each on 4 vCPUs (AMD EPYC, Intel Xeon).", "r²SCAN relaxation, 127 runs (166 atoms): 404 to 3,787 s each on 16 vCPUs (AMD EPYC, Intel Xeon).", "HSE06 single point, 4 runs (166 atoms): 652 to 1,815 s each on 16 vCPUs (AMD EPYC, Intel Xeon)."]}